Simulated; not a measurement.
{"formula": "PrAs", "space_group": "Fm-3m", "property": "relaxed structure and ground state", "method": {"name": "revPBE", "program": "our DFT code", "in_general": "The crystal is relaxed with density functional theory in our DFT code, a plane-wave PAW code, using revPBE, a GGA functional, with spin. DFT starts from a learned potential's guess (PET-MAD or PET-OMat) where that lies near the starting structure, and from the starting structure too where the guess goes far. A few collinear magnetic orders are tried wherever a moment survives, and the relaxation keeps the starting symmetry unless such an order lowers it. All this is at 0 K, for perfectly ordered crystals, without zero-point energy, spin–orbit coupling, a Hubbard U or long-range dispersion forces.", "caveats": ["Holding 4f in the core can leave false steps in formation energy against La and Lu, which keep it in the valence. We haven't measured them in revPBE. A frozen 4f shell overstates the lanthanides' contraction. In our r²SCAN tests against measured cells, insulators' volumes were typically 2% too large with Pr or Nd and 1 to 2% too small with Dy to Tm, against 0.5% too large with Y, La or Lu.", "Our PAW files hold the 4f electrons of Pr in the core, as those of a trivalent ion, so its 4f moments and levels are left out unless a method treats that shell by name."]}, "notes": ["Pr is calculated as trivalent, with its 4f electrons held in the core, so their moment and levels are left out. Its PAW file is pslibrary's, regenerated by Quantum ESPRESSO 7.5's atomic code with an added f projector that was set by agreement with VASP.", "Holding 4f in the core can leave false steps in formation energy against La and Lu, which keep it in the valence. We haven't measured them in revPBE. A frozen 4f shell overstates the lanthanides' contraction. In our r²SCAN tests against measured cells, insulators' volumes were typically 2% too large with Pr or Nd and 1 to 2% too small with Dy to Tm, against 0.5% too large with Y, La or Lu."], "values": {"volume_Å3_per_atom": 28.76, "density_g_per_cm3": 6.23, "formation_energy_eV_per_atom": -1.466, "band_gap_eV": 0.0, "magnetic_order_without_4f_moments": "none"}, "structure": {"cell": {"a": 6.128}, "sites": [["Pr", "4a", 0, 0, 0], ["As", "4b", 0.5, 0.5, 0.5]], "relaxed_in": "revPBE", "starting_structure": "a measured one from the Crystallography Open Database", "before_relaxation": {"space_group": "Fm-3m", "cell": {"a": 5.997}, "sites": [["Pr", "4a", 0, 0, 0], ["As", "4b", 0.5, 0.5, 0.5]]}}, "measured": ["Measured at an unlisted temperature: a = 5.997 Å (Wyckoff, Crystal Structures, volume 1, 1963; COD 9008698). The relaxed volume is 6.7% larger."], "notes_on_the_results": {"notes": ["Relaxed PrAs: space group Fm-3m, 2 atoms in the primitive cell, 28.76 Å³ per atom, 6.23 g/cm³", "Neighbours: Pr has 6 As at 3.06 Å [PrAs₆ octahedron]. As has 6 Pr at 3.06 Å.", "Formation energy: −1.466 eV per atom, from double hcp Pr (space group P6_3/mmc) and grey As (space group R-3m).", "Magnetism: no moments. No lower state came from starting with parallel spins. Pr's 4f moment is left out, since its 4f electrons are held in the core.", "Band gap (revPBE): none, so it is a metal. Its electrons could fill whole bands, but these overlap the next by at least 0.75 eV. The density of states at the Fermi level, averaged over about 0.1 eV, is 0.11 per eV per atom."]}, "run_times": {"this_calculation": ["Our DFT code, revPBE single point, 4 runs (2 atoms): from 1 s (6×6×6 k-mesh, spin-polarised) to 2 s (1,024 k-points, spin-polarised, light settings) on 4 vCPUs (AMD EPYC), summing to 5 s.", "Our DFT code, revPBE relaxation, 2 runs (2 atoms): 8 s (12×12×12 k-mesh, 5 steps) and 11 s (15×15×15 k-mesh, 2 steps) on 4 vCPUs (Intel Xeon).", "Our DFT code, revPBE single point with band energies (2 atoms, 9×9×9 k-mesh, bands at 132 k-points): 2 s on 4 vCPUs (AMD EPYC).", "Together these used 1.7 vCPU-minutes."]}}